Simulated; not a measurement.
{"material": "Hf0.5Zr0.5O2 with Y on 3.12% of the cation sites, Sc on 3.12% of the cation sites and compensating vacancies on 1.56% of the O sites, stress-free", "series": ["Hf0.5Zr0.5O2 with 1 X on cation sites, 1 Sc on cation sites and 1 anion vacancy, in a cell of 32 formula units, stress-free: the element X changes", "Hf0.5Zr0.5O2 with 1 Y on cation sites, 1 X on cation sites and 1 anion vacancy, in a cell of 32 formula units, stress-free: the element X changes", "Fluorite oxides with 1 Y on cation sites, 1 Sc on cation sites and 1 anion vacancy, in a cell of 32 formula units, stress-free: the host changes", "Hf0.5Zr0.5O2 with n Y on cation sites, n Sc on cation sites and n anion vacancies, in a cell of 32 formula units, stress-free: the number n changes"], "method": "Plane-wave PAW DFT in our DFT code, with static nuclei, in a neutral periodic cell of 32 formula units, Hf15Zr15YScO63. Structures were searched with the learned potential PET-MAD, which also proposed the steps, and relaxed on r²SCAN+rVV10's forces at the k-point (¼, ¼, ¼). Values in r²SCAN, PBEsol and LDA are each relaxed again in that functional, on its own lattice, and HSE06's are single points on the r²SCAN+rVV10 structures. Energies, gaps and charges are taken on four k-points that include Γ, after a search for lower electronic states, which also tries spin in the main method, and in the others if the gap is narrow. A gap is between the last filled and the first empty level there, a defect's included. The smooth cutoff is centred at 570 eV, or 510 eV in HSE06. The cell's edges are free and its angles held. The polar phase's long axis is a, its polar and spacer layers alternate along b, and its polar axis is c. Space groups are those of the pure oxides. The starting state was tested for a plateau by relaxing its atoms further, towards 0.001 eV/Å, and then its cell if they moved, and any fall of over 0.5 meV per formula unit was kept. The reversed states and any minimum on a route weren't tested so. The cations are in one fixed quasi-random arrangement. Coordinations are Hoppe's effective ones, with their weighted bond lengths. The dopants' and vacancies' sites aren't searched again in the reversed state, so it can differ in energy. Uniform reversal is a climbing elastic band on which the rows of anions along c are held in step, as is the ions' net shift along a and b. The atoms are otherwise free. A barrier is its top over the starting state. That top wasn't tested for a second unstable direction, so a lower way may lie beside it. The polarisation is half the charge that a reversal moves along c, by Berry phases. Those phases, and the images' and the reversed state's energies, are at (¼, ¼, ¼). The steepest slope is the field along c at which the band's own path would run downhill throughout. Nothing is relaxed in a field, so it only estimates the intrinsic coercive field. Real films switch by nuclei and moving walls, at lower fields. The free path holds no atoms, and its barrier depends on the cell's size. It was searched with PET-MAD, on which its way between the saddles rests. The other methods have only the saddle that is highest in the main one.", "known_errors": ["The checks against measurements give mean differences, for r²SCAN+rVV10 unless another method is named. Our marks were set beforehand. A value's is in brackets, and changes between compositions or stresses have to be within 50% of their size, with 80% going the right way.", "The polarisation by the tetragonal route, against spontaneous ones inferred from Y-doped HfO2 films: 12% off on 3 values (mark 20%). This met our marks.", "That polarisation, against √3 times the remanent one of (111) HfO2 films with Ce, Y or Zr: 2.1 times as large on 5 values (mark 20%); the changes are 46% off; 2 of 2 go the right way. This missed our marks. A remanent value counts only the part of a film that is polar and switches.", "The steepest slope of a uniform reversal's energy against its polarisation, on the route where it's least, against the coercive fields along c of (111) HfO2 films with Ce, Y or Zr: 7.7 times as large on 5 values (mark 50%). This missed our marks. Films switch by nuclei and moving walls.", "Barriers have no measured values. Other dopants weren't checked, nor the effects of vacancies or strain.", "VASP's r²SCAN+rVV10 differs by 4% on 22 barriers (of 74 meV per formula unit on average).", "In undoped crystals, on 24 barriers (of 106 meV per formula unit on average), the differences from the RPA are 5% for r²SCAN+rVV10, 7% for r²SCAN, 5% for PBEsol, 9% for LDA and 12% for HSE06.", "The free path is searched twice, the second time harder, and the lower sound one is kept. ", "Our DFT code warns that the Berry phases' mesh is coarse, but 2×2×4 k-points changed 15 polarisations by 0.3% at most.", "Another quasi-random arrangement of the dopants changed 48 uniform barriers by 11% on average, and 37 meV per formula unit at most."], "doubts": ["Some of these results are doubtful; see the notes after them."], "starting_state": {"r²SCAN+rVV10": {"a_b_c_A": [5.251, 5.05, 5.084], "volume_per_cation_site_A3": 33.71, "by_element": {"Y": {"coordination": 6.8, "bond_A": 2.262, "bader_charge_e": 2.25}, "Hf": {"coordination": 6.7, "bond_A": 2.131, "bader_charge_e": 2.73}, "Zr": {"coordination": 6.6, "bond_A": 2.142, "bader_charge_e": 2.69}, "Sc": {"coordination": 5.8, "bond_A": 2.116, "bader_charge_e": 2.1}, "O": {"coordination": 3.4, "bond_A": 2.137, "bader_charge_e": -1.36}}, "mean_anion_shifts_from_fluorite_A": {"tetragonal_along_a": 0.342, "polar_along_c": 0.272, "antipolar_along_c": 0.269}}, "gap_eV": {"r²SCAN+rVV10": 3.88, "HSE06": 5.04}}, "uniform_reversal": {"by the tetragonal structure": {"motion": "The threefold oxygens go back through their fluorite sites, and the same layers end polar.", "barrier_meV_per_formula_unit": {"r²SCAN+rVV10": 47.1, "r²SCAN": 47.9, "PBEsol": 45.1, "LDA": 41.1, "HSE06": 45.8}, "polarisation_uC_per_cm2": {"r²SCAN+rVV10": 49.6, "r²SCAN": 48.0, "PBEsol": 50.3, "LDA": 52.2}, "steepest_slope_as_a_field_there_and_back_MV_per_cm": {"r²SCAN+rVV10": [11.5, 10.5], "r²SCAN": [11.4, 10.2], "PBEsol": [11.1, 10.1], "LDA": [10.5, 10.1]}, "reversed_state's_energy_meV_per_formula_unit": {"r²SCAN+rVV10": 9.8, "r²SCAN": 10.2, "PBEsol": 9.3, "LDA": 9.0}, "r²SCAN+rVV10": {"tetragonal_minimum": "yes", "anions'_mean_travel_against_the_cations_A": 0.542, "effective_charge_of_an_anion_over_that_travel_e": -1.96, "images": {"charge_switched_uC_per_cm2": [0.0, 6.3, 12.6, 19.4, 27.7, 35.9, 46.7, 60.7, 72.3, 79.5, 86.1, 92.6, 99.3], "energy_meV_per_formula_unit": [0.0, 6.4, 20.7, 35.0, 41.1, 36.7, 31.0, 39.3, 46.9, 42.3, 30.6, 16.7, 9.8], "largest_force_left_eV_per_A": 0.04}}, "top": {"r²SCAN+rVV10": {"a_b_c_A": [5.212, 5.078, 5.085], "volume_per_cation_site_A3": 33.64, "by_element": {"Y": {"coordination": 7.2, "bond_A": 2.276, "bader_charge_e": 2.25}, "Hf": {"coordination": 6.4, "bond_A": 2.126, "bader_charge_e": 2.73}, "Zr": {"coordination": 6.4, "bond_A": 2.14, "bader_charge_e": 2.69}, "Sc": {"coordination": 5.8, "bond_A": 2.123, "bader_charge_e": 2.12}, "O": {"coordination": 3.3, "bond_A": 2.137, "bader_charge_e": -1.36}}, "mean_anion_shifts_from_fluorite_A": {"tetragonal_along_a": 0.28, "polar_along_c": -0.114, "antipolar_along_c": -0.092}}, "gap_eV": {"r²SCAN+rVV10": 4.22, "HSE06": 5.37}}}, "with the layers changing roles": {"motion": "The spacer layers turn polar as the polar ones turn into spacers. Halfway is the Pbcn structure, or the tetragonal one where the antipolar shift vanishes.", "barrier_meV_per_formula_unit": {"r²SCAN+rVV10": 105.7, "r²SCAN": 77.8, "HSE06": 66.0}, "HSE06_along_the_band": {"about": "The r²SCAN+rVV10 top is image 6, where the start is 0. HSE06 was run on each inner image whose r²SCAN+rVV10 energy over the start is positive and exceeds 80% of HSE06's at that top, and its highest counts as its top. Its own path wasn't relaxed.", "energy_by_image_meV_per_formula_unit": {"2": 35.0, "3": 55.0, "4": 56.9, "5": 50.0, "6": 43.2, "7": 43.6, "8": 57.3, "9": 66.0, "10": 47.1}}, "another_way": "In r²SCAN+rVV10 this band keeps an antipolar shift halfway, as the Pbcn structure does. A second band to the same state, begun by the tetragonal structure, has a barrier of 51.4 meV per formula unit. So this route's other values aren't for the lowest way to that state.", "polarisation_uC_per_cm2": {"r²SCAN+rVV10": 50.0, "r²SCAN": 47.6, "PBEsol": 49.8, "LDA": 51.9}, "steepest_slope_as_a_field_there_and_back_MV_per_cm": {"r²SCAN+rVV10": [17.9, 13.4], "r²SCAN": [14.7, 11.4]}, "reversed_state's_energy_meV_per_formula_unit": {"r²SCAN+rVV10": 17.5, "r²SCAN": 17.1, "PBEsol": 18.0, "LDA": 19.4}, "no_field": "In PBEsol and LDA the band takes another way, or is too irregular for one.", "antipolar_shift_near_halfway_A": {"r²SCAN+rVV10": 0.37, "r²SCAN": 0.34, "PBEsol": 0.01, "LDA": 0.01}, "r²SCAN+rVV10": {"anions'_mean_travel_against_the_cations_A": 0.547, "effective_charge_of_an_anion_over_that_travel_e": -1.96, "images": {"charge_switched_uC_per_cm2": [0.0, 10.0, 20.9, 31.1, 39.7, 46.1, 48.1, 48.1, 47.3, 60.8, 75.3, 89.2, 100.1], "energy_meV_per_formula_unit": [0.0, 14.8, 53.0, 86.3, 101.3, 104.5, 105.7, 105.5, 104.5, 97.3, 63.9, 28.8, 17.5], "largest_force_left_eV_per_A": 0.05}}, "top": {"r²SCAN+rVV10": {"a_b_c_A": [5.655, 4.982, 5.204], "volume_per_cation_site_A3": 36.65, "by_element": {"Y": {"coordination": 5.9, "bond_A": 2.238, "bader_charge_e": 2.26}, "Hf": {"coordination": 5.8, "bond_A": 2.08, "bader_charge_e": 2.73}, "Zr": {"coordination": 5.7, "bond_A": 2.093, "bader_charge_e": 2.7}, "Sc": {"coordination": 4.8, "bond_A": 2.049, "bader_charge_e": 2.1}, "O": {"coordination": 2.9, "bond_A": 2.089, "bader_charge_e": -1.36}}, "mean_anion_shifts_from_fluorite_A": {"tetragonal_along_a": 0.548, "polar_along_c": 0.013, "antipolar_along_c": 0.366}}, "gap_eV": {"r²SCAN+rVV10": 4.07, "HSE06": 5.26}}}, "across the cation planes": {"motion": "The threefold oxygens go on through a plane of cations, by the Pbcm structure. That moves charge the opposite way to the other two routes.", "barrier_meV_per_formula_unit": {"r²SCAN+rVV10": 149.1, "r²SCAN": 160.0, "PBEsol": 150.3, "LDA": 147.8, "HSE06": 178.3}, "polarisation_uC_per_cm2": {"r²SCAN+rVV10": 66.6, "r²SCAN": 67.7, "PBEsol": 66.4, "LDA": 66.4}, "steepest_slope_as_a_field_there_and_back_MV_per_cm": {"r²SCAN+rVV10": [17.0], "r²SCAN": [17.6, 17.1], "PBEsol": [17.2, 16.7], "LDA": [17.8, 17.1]}, "reversed_state's_energy_meV_per_formula_unit": {"r²SCAN+rVV10": 3.6, "r²SCAN": 3.6, "PBEsol": 3.3, "LDA": 3.2}, "r²SCAN+rVV10": {"anions'_mean_travel_against_the_cations_A": 0.704, "effective_charge_of_an_anion_over_that_travel_e": -2.02, "images": {"charge_switched_uC_per_cm2": [0.0, 7.8, 18.3, 31.8, 48.4, 67.2, 84.2, 100.2, 114.2, 125.1, 133.1], "energy_meV_per_formula_unit": [0.0, 8.8, 40.2, 87.1, 130.2, 149.1, 132.7, 90.0, 42.9, 12.5, 3.6], "largest_force_left_eV_per_A": 0.05}}, "top": {"r²SCAN+rVV10": {"a_b_c_A": [5.28, 5.006, 4.993], "volume_per_cation_site_A3": 33.0, "by_element": {"Y": {"coordination": 6.5, "bond_A": 2.268, "bader_charge_e": 2.24}, "Hf": {"coordination": 6.1, "bond_A": 2.111, "bader_charge_e": 2.71}, "Zr": {"coordination": 6.1, "bond_A": 2.129, "bader_charge_e": 2.67}, "Sc": {"coordination": 5.0, "bond_A": 2.051, "bader_charge_e": 2.08}, "O": {"coordination": 3.1, "bond_A": 2.109, "bader_charge_e": -1.35}}, "mean_anion_shifts_from_fluorite_A": {"tetragonal_along_a": 0.354, "polar_along_c": 0.617, "antipolar_along_c": 0.617}}, "gap_eV": {"r²SCAN+rVV10": 3.83, "HSE06": 4.91}}}}, "easiest_uniform_route": {"r²SCAN+rVV10": "by the tetragonal structure", "HSE06": "by the tetragonal structure", "note": "r²SCAN+rVV10 counts the second band with the layers changing roles. The other methods have only the first bands."}, "lowest_free_path_found": {"search": "PET-MAD relaxed 14 paths, towards 3 reversed states. The one that was kept, by its r²SCAN+rVV10 top, began as the route by the tetragonal structure, taken as a moving front. It has 2 high summits in PET-MAD, of which r²SCAN+rVV10 refined 1. No path began from the second, lower band with the layers changing roles, which might have led to a lower one.", "barrier_meV_per_formula_unit": {"r²SCAN+rVV10": 42.4, "r²SCAN": 43.3, "PBEsol": 40.2, "LDA": 35.6, "HSE06": 41.1}, "r²SCAN+rVV10": {"barrier_eV_per_cell": 1.36, "barrier_over_the_lowest_uniform_one": 0.9, "rows_of_oxygen_at_the_top": {"under a fifth of the way": 0, "on their way": 7, "over four fifths of the way": 1}}, "top": {"r²SCAN+rVV10": {"a_b_c_A": [5.209, 5.076, 5.088], "volume_per_cation_site_A3": 33.63, "by_element": {"Y": {"coordination": 7.5, "bond_A": 2.29, "bader_charge_e": 2.25}, "Hf": {"coordination": 6.5, "bond_A": 2.129, "bader_charge_e": 2.73}, "Zr": {"coordination": 6.4, "bond_A": 2.14, "bader_charge_e": 2.69}, "Sc": {"coordination": 5.6, "bond_A": 2.114, "bader_charge_e": 2.11}, "O": {"coordination": 3.3, "bond_A": 2.138, "bader_charge_e": -1.36}}, "mean_anion_shifts_from_fluorite_A": {"tetragonal_along_a": 0.28, "polar_along_c": -0.114, "antipolar_along_c": -0.091}}, "gap_eV": {"r²SCAN+rVV10": 4.2, "HSE06": 5.35}}}, "changes": {"from": "Hf0.5Zr0.5O2, stress-free", "the barrier to uniform reversal by the tetragonal structure, in meV per formula unit": {"r²SCAN+rVV10": -15.1, "r²SCAN": -13.2, "PBEsol": -14.1, "LDA": -15.8, "HSE06": -13.6, "methods_agree_on_the_sign": "yes"}, "the barrier to uniform reversal with the layers changing roles, in meV per formula unit": {"r²SCAN+rVV10": 7.4, "r²SCAN": 7.7, "HSE06": 11.7, "methods_agree_on_the_sign": "yes among these, but there is no value in PBEsol and LDA"}, "the barrier to uniform reversal across the cation planes, in meV per formula unit": {"r²SCAN+rVV10": 0.9, "r²SCAN": -1.8, "PBEsol": -2.1, "LDA": -0.5, "HSE06": -3.2, "methods_agree_on_the_sign": "too close to tell"}, "the barrier on the lowest free path found, in meV per formula unit": {"methods_agree_on_the_sign": "yes", "note": "The two paths lead to different reversed states, by different routes, which the methods can rank differently."}, "the polarisation that reverses by the tetragonal structure, in μC/cm²": {"r²SCAN+rVV10": -4.2, "r²SCAN": -4.0, "PBEsol": -4.2, "LDA": -4.5, "methods_agree_on_the_sign": "yes"}, "the polarisation that reverses across the cation planes, in μC/cm²": {"r²SCAN+rVV10": -0.7, "r²SCAN": -0.8, "PBEsol": -0.6, "LDA": -0.3, "methods_agree_on_the_sign": "too close to tell"}}, "r²SCAN+rVV10_structure_at_the_top_by_the_tetragonal_structure": {"cell_A": [[10.423, 0.0, 0.0], [0.0, 10.155, 0.0], [0.0, 0.0, 10.17]], "fractional_positions": {"Y": "0.9924 0.0026 0.0245", "Hf": "0.9930 0.0063 0.5263; 0.0023 0.2533 0.7749; 0.9936 0.5019 0.5239; 0.0120 0.7475 0.2754; 0.2397 0.2469 0.5246; 0.2398 0.7426 0.5281; 0.5111 0.2422 0.2818; 0.5009 0.2496 0.7773; 0.5115 0.5107 0.0151; 0.4929 0.5018 0.5210; 0.5072 0.7417 0.2747; 0.7575 0.0067 0.7749; 0.7378 0.2460 0.0309; 0.7423 0.2447 0.5311; 0.7427 0.7562 0.0224", "Zr": "0.0139 0.2505 0.2728; 0.9960 0.5060 0.0294; 0.0052 0.7462 0.7779; 0.2559 0.0022 0.2747; 0.2523 0.9981 0.7702; 0.2374 0.2361 0.0097; 0.2572 0.5045 0.7773; 0.2431 0.7470 0.0276; 0.4949 0.0014 0.0219; 0.4913 0.0039 0.5252; 0.5023 0.7523 0.7691; 0.7625 0.0060 0.2805; 0.7589 0.5036 0.2761; 0.7587 0.5073 0.7754; 0.7449 0.7474 0.5235", "Sc": "0.2523 0.5152 0.2887", "O": "0.1460 0.1196 0.1471; 0.1061 0.1179 0.3953; 0.1438 0.1124 0.6407; 0.1101 0.1267 0.8899; 0.1111 0.3663 0.1289; 0.1625 0.3652 0.3850; 0.0862 0.3577 0.6264; 0.1565 0.3650 0.8750; 0.1476 0.6175 0.1490; 0.1066 0.6204 0.4017; 0.1447 0.6118 0.6482; 0.1078 0.6189 0.8985; 0.0997 0.8591 0.1395; 0.1680 0.8626 0.3848; 0.0883 0.8605 0.6308; 0.1545 0.8639 0.8832; 0.3923 0.1547 0.1421; 0.3574 0.1361 0.3989; 0.3937 0.1318 0.6499; 0.3546 0.1221 0.8933; 0.4127 0.3937 0.3648; 0.3411 0.3840 0.6330; 0.4000 0.3745 0.9090; 0.3988 0.6097 0.1503; 0.3590 0.6420 0.4024; 0.3951 0.6280 0.6484; 0.3606 0.6271 0.8997; 0.3413 0.8927 0.1255; 0.4198 0.8960 0.3690; 0.3418 0.8824 0.6276; 0.4038 0.8829 0.8785; 0.6409 0.1133 0.1515; 0.6104 0.1143 0.4038; 0.6416 0.1213 0.6545; 0.6009 0.1328 0.9036; 0.5790 0.3624 0.1338; 0.6648 0.3575 0.3822; 0.5865 0.3628 0.6330; 0.6538 0.3789 0.8901; 0.6519 0.6163 0.1409; 0.6056 0.6110 0.3929; 0.6447 0.6162 0.6421; 0.6095 0.6313 0.8919; 0.5820 0.8526 0.1247; 0.6646 0.8543 0.3732; 0.5911 0.8645 0.6300; 0.6506 0.8815 0.8883; 0.8861 0.1455 0.1541; 0.8582 0.1344 0.4058; 0.8948 0.1351 0.6500; 0.8483 0.1420 0.8949; 0.8401 0.3933 0.1246; 0.9153 0.3924 0.3746; 0.8389 0.3895 0.6287; 0.9118 0.3946 0.8771; 0.8999 0.6366 0.1497; 0.8569 0.6327 0.3989; 0.8962 0.6343 0.6472; 0.8558 0.6345 0.9008; 0.8345 0.8889 0.1320; 0.9185 0.8920 0.3755; 0.8350 0.8979 0.6194; 0.8970 0.8836 0.8689"}}, "notes_on_the_results": {"doubts": ["In PBEsol the band with the layers changing roles settled on another way than in r²SCAN+rVV10, so its top (49.0 meV per formula unit) isn't counted as this route's barrier.", "In LDA the band with the layers changing roles settled on another way than in r²SCAN+rVV10, so its top (46.0 meV per formula unit) isn't counted as this route's barrier.", "In r²SCAN+rVV10 the band with the layers changing roles turns sharply at its highest image, which thus wasn't climbing when the band ended. So that barrier is only that image's height, and may be no saddle's."]}, "run_times": ["tighter r²SCAN+rVV10 relaxations of the phases in our DFT code, 14 runs (95 atoms): 61 to 165 s each on 8 vCPUs (AMD EPYC, Intel Xeon).", "one route's r²SCAN+rVV10 relaxations and elastic bands in our DFT code, with starts and steps from PET-MAD, 4 runs (95 atoms): 923 to 1,874 s each on 8 vCPUs (AMD EPYC, Intel Xeon).", "a search for paths with PET-MAD, and its r²SCAN+rVV10 saddles in our DFT code, 2 runs (95 atoms): 807 to 1,534 s each on 16 vCPUs (AMD EPYC, Intel Xeon).", "r²SCAN+rVV10 single points in our DFT code, with a search for lower electronic states and Bader charges (95 atoms): 1,999 s on 8 vCPUs (Intel Xeon).", "the phases, bands and saddle relaxed again in r²SCAN, in our DFT code, with steps from PET-MAD (95 atoms): 1,484 s on 8 vCPUs (AMD EPYC).", "tighter r²SCAN relaxations of the phases in our DFT code (95 atoms): 551 s on 8 vCPUs (Intel Xeon).", "r²SCAN single points in our DFT code, with a search for lower electronic states (95 atoms): 1,344 s on 8 vCPUs (Intel Xeon).", "the phases, bands and saddle relaxed again in PBEsol, in our DFT code, with steps from PET-MAD (95 atoms): 1,939 s on 8 vCPUs (Intel Xeon).", "tighter PBEsol relaxations of the phases in our DFT code (95 atoms): 161 s on 8 vCPUs (Intel Xeon).", "PBEsol single points in our DFT code, with a search for lower electronic states (95 atoms): 196 s on 8 vCPUs (AMD EPYC).", "the phases, bands and saddle relaxed again in LDA, in our DFT code, with steps from PET-MAD (95 atoms): 2,219 s on 8 vCPUs (AMD EPYC).", "tighter LDA relaxations of the phases in our DFT code (95 atoms): 146 s on 8 vCPUs (Intel Xeon).", "LDA single points in our DFT code, with a search for lower electronic states (95 atoms): 178 s on 8 vCPUs (Intel Xeon).", "HSE06 single points in our DFT code, with a search for lower electronic states (95 atoms): 6,201 s on 16 vCPUs (Intel Xeon).", "r²SCAN+rVV10 single points in our DFT code, with a search for lower electronic states and Berry phases (95 atoms): 2,235 s on 8 vCPUs (Intel Xeon).", "r²SCAN single points in our DFT code, with a search for lower electronic states and Berry phases (95 atoms): 2,348 s on 8 vCPUs (AMD EPYC 9755).", "PBEsol single points in our DFT code, with a search for lower electronic states and Berry phases (95 atoms): 522 s on 8 vCPUs (Intel Xeon).", "LDA single points in our DFT code, with a search for lower electronic states and Berry phases (95 atoms): 401 s on 8 vCPUs (AMD EPYC).", "r²SCAN+rVV10 single points in our DFT code, with a search for lower electronic states, 3 runs (95 atoms): 265 to 484 s each on 8 vCPUs (AMD EPYC 9755, Intel Xeon).", "HSE06 single points in our DFT code, with a search for lower electronic states (95 atoms): 77 s on one H100."]}